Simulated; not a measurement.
{"formula": "K3TlU2Te6", "space_group": "C2/m", "property": "refractive index and optical absorption", "method": {"name": "r²SCAN+rVV10 by independent particles, moved to HSE06's gap, without excitons, local fields, phonons or spin–orbit coupling", "program": "dft", "known_error": "We have no test on magnets, and in our tests on 54 other crystals with direct gaps over 1.2 eV, it missed the refractive index measured below the gap by 3% on average."}, "notes": ["Spin–orbit coupling, which is left out, splits a partly filled f shell, and may change the gap and this spectrum markedly.", "The onsets share the error of HSE06's gap. We have no test on such magnets, and in our tests on four magnetic dioxides of actinides HSE06 missed the measured gap by 0.3 eV on average.", "The remaining notes are on the crystal's structure and ground state.", "A partly filled 5f shell has several states in r²SCAN, and a calculation can end in one that is up to 0.1 eV per atom above the lowest, with another gap and another ranking of the magnetic orders.", "The ground state's moments on uranium are the spins alone, without the orbital moments that spin–orbit coupling brings. The real moments on uranium, and their order, may be quite different, or they may vanish.", "r²SCAN+rVV10 can choose the wrong magnetic order, or give one to a crystal that really has none."], "caution": "Some of these results are doubtful; see the notes after them.", "values": {"refractive_index_at_long_wavelengths": 2.68, "electronic_permittivity": 7.17, "refractive_index_at_589_nm": 2.95, "refractive_index_at_589_nm_by_polarisation": {"at 28° from c": 2.64, "at 40° from b": 3.09, "at 50° from b": 3.12}, "birefringence_at_long_wavelengths": 0.479, "birefringence_at_589_nm": 0.479, "abbe_number": null, "onset_of_direct_absorption_at_1_per_μm_eV": 1.26, "onset_above_band_gap_eV": 0.15, "onset_of_direct_absorption_at_10_per_μm_eV": 2.27, "direct_absorption_at_589_nm_per_μm": 7.4, "efficiency_of_an_ideal_solar_cell_0.5_μm_thick_by_direct_absorption_percent": 29.2}, "structure": {"cell": {"a": 20.557, "b": 4.596, "c": 9.747, "beta": 103.91}, "sites": [["K", "2a", 0, 0, 0], ["K", "4i", 0.3462, 0, 0.6601], ["Tl", "2c", 0, 0, 0.5], ["U", "4i", 0.3321, 0, 0.1665], ["Te", "4i", 0.1723, 0, 0.6252], ["Te", "4i", 0.1759, 0, 0.0627], ["Te", "4i", 0.4782, 0, 0.2408]], "relaxed_in": "r²SCAN+rVV10", "starting_structure": "a calculated one from the Alexandria database"}, "ground_state": {"method": "r²SCAN+rVV10", "program": "dft", "energy_above_hull_meV_per_atom": 24, "magnetic_order": "antiferromagnetic"}, "notes_on_the_results": {"notes": ["Every transition is moved up by 0.62 eV, which makes the least direct gap 1.14 eV, as in HSE06. The band gap in HSE06 is 1.11 eV, and without phonons nothing is absorbed between the two.", "The transition across r²SCAN+rVV10's least direct gap is weak: its Kane energy 2|p|²/m is 0.01 eV, as a mean over polarisations. The first transition at that point whose mean Kane energy is 1 eV or more lies 2.53 eV higher.", "Some polarisation reaches 1 per μm at 1.16 eV, and at 1.44 eV all of them do, a spread of 0.28 eV. The first polarisation lies at 41° from b and the last at 27° from c, 90° apart.", "Up to 8 eV, the mean ε₂, smoothed by 0.1 eV, has peaks of 2.1 at 1.7 eV and 8.6 at 5.3 eV.", "Light of 589 nm lies above the direct gap, so the index there is the real part of a complex one, which we haven't tested and which can change fast with the wavelength. The mean index rises by 0.0859 from 656 to 486 nm, for an Abbe number of 22.7, which doesn't count, since the crystal absorbs at or near those wavelengths.", "Sunlight (AM1.5G) offers 44.0 mA/cm² above the band gap of 1.11 eV, of which a film 500 nm thick on a mirror, with no reflection at its front, absorbs 38.9. With only the radiative loss of a perfect absorber with that gap, a film's efficiency would be 29.2%. That is as uncertain as the absorption near the edge.", "The shift exceeds the gap that it corrects, so the strength of the absorption near the edge is uncertain. Where that absorption is strong, the index is uncertain too, even at long wavelengths. In a magnet one shift for all transitions is crude, and those within an ion's own shell, which colour many such crystals, are missing. Its magnetic order, with its orbitals, has less symmetry than the given structure, and so adds to any difference between polarisations. Domains, or warmth, would average that part out. With Tl and uranium, spin–orbit coupling could lower the edge by anything from almost nothing to about 1.2 eV, and no value from this spectrum is corrected for that. If p, d or f levels of Tl, uranium and Te form a band edge, spin–orbit coupling mixes them, which can brighten a weak or forbidden transition, though not one that parity forbids, and can shrink the spread between polarisations. r²SCAN+rVV10 misplaces the f levels of uranium, so the transitions from or to them are unreliable.", "The remaining notes are on the crystal's structure and ground state.", "In its magnetic order, a distortion strains the crystal by up to 0.4% and shifts atoms by up to 0.01 Å, which is averaged out in the structure that is given.", "The ground state's band edges weren't searched for again with spin–orbit coupling, so its gap with that may be too wide.", "In r²SCAN+rVV10, a gap as narrow as this crystal's is often half the real one, or less."]}, "run_times": {"this_property": ["HSE06 single point with band energies, 2 runs (24 atoms, 8 k-points, bands at 5 k-points, spin-polarised): 40 to 82 min each on 32 vCPUs (Intel Xeon).", "PBEsol+U single point, 2 runs (24 atoms, 4 k-points, spin-polarised): 37 s to 14 min each on 4 vCPUs (Intel Xeon).", "PBEsol+U search for the lowest filling of the orbitals (24 atoms, 4 k-points, spin-polarised, light settings): 15 min on 4 vCPUs (Intel Xeon).", "r²SCAN+rVV10 single point with independent-particle optics, with its SCF unconverged, 4 runs (24 atoms, 60 k-points, spin-polarised): from 7.8 min (1 k-point for the optics, 89 empty bands) to 52 min (198 empty bands) on 16 vCPUs, summing to 2.3 h.", "r²SCAN+rVV10 single point with independent-particle optics, 2 runs (24 atoms, 60 k-points, spin-polarised): 59 min (1 k-point for the optics, 89 empty bands) and 95 min (198 empty bands, k·p interpolation between the k-points) on 32 vCPUs (Intel Xeon).", "Together these used 186 vCPU-hours."]}}